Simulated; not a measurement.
{"formula": "BaCa2Ag2Sn2", "space_group": "R-3m", "property": "optical response and colour of a metal", "method": {"name": "r²SCAN", "program": "dft", "known_error": "In our tests on 21 metals, its reflectance near 633 nm missed the measured one by 4 percentage points in the median, but by 19 to 28 in copper, TiN and AuAl₂, and in an earlier test by 38 in VN."}, "notes": ["The spectrum is that of independent particles, without local fields or spin–orbit coupling. The free electrons' damping isn't calculated, but taken as 0.1 eV. The transitions between bands are smeared by 0.1 eV, and their lifetimes, which would smooth peaks and dips, are left out.", "A reflectance is a flat surface's at normal incidence, and the colour is that of its mirror reflection in daylight. They and ε are means over polarisations. The film is free-standing and has that mean ε, and the sunlight is AM1.5G. The sphere is far smaller than the wavelength, and a value for a range is a mean over photon energy. The dip is the lowest clear local minimum from 390 to 750 nm, and its place is only rough.", "r²SCAN puts the filled d bands of Ag too high, so any transitions from them begin too low, in a true metal by some tenths of an eV."], "caution": "Some of these results are doubtful; see the notes after them.", "values": {"unscreened_plasma_energy_of_free_electrons_eV": null, "polarisation_of_plasmon_and_onset": "none, as they are those of the mean ε", "lowest_plasmon_eV": null, "interband_onset_eV": null, "reflectance_percent": {"450 nm": 48, "550 nm": 49, "633 nm": 49, "650 nm": 49}, "permittivity_at_633_nm": {"ε1": 10, "ε2": 20}, "dip_in_reflectance": {"wavelength_nm": 400, "reflectance_percent": 40}, "interband_ε2": {"0.5 eV": 0.51, "0.75 eV": 2.4, "1 eV": 8.7, "1.25 eV": 6.7, "1.5 eV": 9.0, "2 eV": 19, "3 eV": 11, "5 eV": 4.4}, "colour_CIELAB": {"L*": 75, "a*": -1, "b*": 1, "C*": 1}, "sunlight_absorbed_by_an_opaque_piece_percent": 56, "daylight_through_a_10_nm_film_percent": 24, "width_of_hyperbolic_range_eV": 0.0, "absorption_of_a_small_sphere_in_water_um2_per_um3": {"400 to 700 nm": 14, "700 to 1350 nm": 2.3}, "mean_interband_ε2_from_800_to_2500_nm": 5.6}, "structure": {"cell": {"a": 4.972, "c": 29.442}, "sites": [["Ba", "3a", 0, 0, 0], ["Ca", "6c", 0, 0, 0.1299], ["Ag", "6c", 0, 0, 0.4156], ["Sn", "6c", 0, 0, 0.2486]], "relaxed_in": "r²SCAN", "starting_structure": "a calculated one from the Alexandria database"}, "ground_state": {"method": "r²SCAN", "program": "dft", "energy_above_hull_meV_per_atom": 8, "magnetic_order": "none"}, "notes_on_the_results": {"notes": ["In this method it is a semimetal, whose few free carriers depend on how the Fermi level is smeared. Their plasma energy comes out about 1.0 eV (1.0 across c and 0.9 along c), which is too rough to count as a value, and the plasmon gets none either.", "Up to 8 eV, the mean ε₂ of the transitions between bands has local peaks of 21 at 1.9 eV and 14 at 3.4 eV. It is already over 1 at 0.3 eV, the lowest energy that is looked at, so no onset is given. But it falls under 1 higher up. Counting only energies below 5 eV, it stays there longest from 0.45 eV, and that stretch ends at 0.69 eV.", "At 633 nm, by axis, ε is 7.3 + 26i across c and 16 + 6.7i along c. Depending on the polarisation, it reflects 55% across c and 39% along c, a contrast of 16 points.", "The absorption of a small sphere of it in water has no strong, clear peak between 0.5 and 5 eV, but rises to 112 μm² per μm³ by 5 eV. The sphere's plasmon needs ε₁ near −3.5 and a small ε₂.", "From 2.48 eV to 2.97 eV, ε₁ is negative for one polarisation and positive for another, and that is the widest of several such stretches. But to count as hyperbolic it has to be larger in size than ε₂ in both, and no such range is 0.05 eV wide. Within that stretch it comes nearest at 2.72 eV, where ε is −3.4 + 13i across c and 3.7 + 14i along c.", "The remaining notes are on the crystal's structure and ground state.", "The ground state's bands, in r²SCAN, touch or overlap only slightly, and that functional can close a real gap."]}, "run_times": {"this_property": ["r²SCAN single point with independent-particle optics (7 atoms, 338 k-points, 169-point k-mesh for the optics, 122 bands, k·p interpolation between the k-points): 56 s on 4 vCPUs (AMD EPYC)."]}}